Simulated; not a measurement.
{"formula": "Ag2HgGeSe4", "space_group": "I-42m", "property": "surface energy and work function", "of": {"face": "(1 0 1)", "terminations": ["half a plane of Hg, with Se at 0.81 Å beneath it as cut", "half a plane of Hg, with Se at 0.81 Å beneath it as cut"]}, "method": {"name": "r²SCAN+rVV10 on a slab", "program": "dft", "known_error": "In our r²SCAN tests, work functions were 0.2 eV too low on average and up to 0.7 (37 faces of 16 crystals), and five elements' mean surface energies within 21% of measurement; compounds' are untested."}, "notes": ["The surface stress is rough: in our test on one face of a metal, it went from 0.8 to 1.9 N/m with the mesh and the thickness.", "The cut leaves half of one plane on each side, and a face that ends in a whole plane can have very different values.", "The cut breaks 5.1 Ag–Se (2.61 Å) and 5.1 Hg–Se (2.69 Å) bonds per nm², for the two new faces together.", "The slab's two sides end in the same planes, but their atoms may lie differently, so its energy and stress are their means, and any pair of numbers has one for each.", "The slab is bare and stoichiometric. A learned potential (PET-OMat) chose its cut and starting positions, from which r²SCAN+rVV10 relaxed it, with its middle held. A reconstruction may have been missed, and no other thickness was tried.", "The values leave out spin–orbit coupling.", "The remaining notes are on the crystal's structure and ground state.", "r²SCAN+rVV10 puts Cu's and Ag's filled d levels too high, so such a compound's gap is typically 0.6 to 1.1 eV too narrow, and can close."], "caution": "Some of these results are doubtful; see the notes after them.", "structure": {"cell": {"a": 5.889, "c": 12.052}, "sites": [["Ag", "4d", 0, 0.5, 0.25], ["Hg", "2a", 0, 0, 0], ["Ge", "2b", 0, 0, 0.5], ["Se", "8i", 0.2273, 0.2273, 0.38]], "relaxed_in": "r²SCAN+rVV10", "starting_structure": "a calculated one, made by putting other elements into a structure from the Materials Project or the Crystallography Open Database and relaxing it with the learned potential PET-OMat", "slab": {"atoms": 48, "thickness_A": 15.9, "surface_cell": {"a": 7.32, "b": 11.09, "gamma": 103.5}}}, "values": {"mean_surface_energy_J_per_m2": 0.37, "work_function_eV": null, "mean_tensile_surface_stress_averaged_over_directions_N_per_m": 0.0, "outer_atoms_move_out_from_slab_middle_A": [{"Hg": -1.18}, {"Hg": -1.23}]}, "ground_state": {"method": "r²SCAN+rVV10", "program": "dft", "energy_above_hull_meV_per_atom": 23, "magnetic_order": "none"}, "notes_on_the_results": {"notes": ["The crystal has next to no gap, but the slab has one of 0.68 eV, and its Fermi level is taken at the middle of that. So its levels are unreliable, and aren't given as values.", "Relaxing moves Hg atoms by up to 1.4 Å, so the values are of a face that has rearranged, and may no longer end as it was cut.", "The atoms of so soft a crystal can stay where the learned potential left them, with forces under the limit, so the outer atoms' moves are unsure.", "Another cut of this face, which the learned potential puts about as low or lower, wasn't calculated to the end or failed a check."]}, "run_times": {"this_property": ["The learned potential PET-OMat, first guess at the structure, which DFT may not use (8 atoms): 9 s on 4 vCPUs (AMD EPYC).", "The learned potential PET-OMat, screening and relaxations of candidate slabs, 3 runs (at most 112 atoms): from 53 s (1 face) to 3.5 min (13 faces) on 16 vCPUs, summing to 5.9 min.", "r²SCAN+rVV10 relaxation in a fixed cell (24 atoms, 49 k-points, cell with vacuum, 5 steps): 2.9 min on 4 vCPUs (Intel Xeon Platinum 8488C).", "r²SCAN+rVV10 relaxation in a fixed cell, 3 runs (cell with vacuum): from 2.8 min (24 atoms, 25 k-points, 10 steps) to 7.6 min (48 atoms, 20 k-points, 7 steps) on 16 vCPUs (Intel Xeon), summing to 15 min.", "r²SCAN+rVV10 single point, 3 runs: from 2.6 min (8 atoms, 1,100 k-points) to 9.9 min (24 atoms, 100 k-points, cell with vacuum) on 4 vCPUs, summing to 17 min.", "r²SCAN+rVV10 single point, 5 runs: from 47 s (8 atoms, 1,024 k-points) to 5.4 min (48 atoms, 40 k-points, cell with vacuum) on 16 vCPUs, summing to 14 min.", "r²SCAN+rVV10 single point with band energies (24 atoms, 100 k-points, bands at 28 k-points, cell with vacuum): 7.0 min on 4 vCPUs (Intel Xeon Platinum 8175M).", "r²SCAN+rVV10 single point with band energies, 2 runs (cell with vacuum): 2.7 min (24 atoms, 64 k-points, bands at 20 k-points) and 4.6 min (48 atoms, 40 k-points, bands at 17 k-points) on 16 vCPUs (Intel Xeon).", "Together these used 13 vCPU-hours.", "These runs were for 4 cuts of its faces together."]}}